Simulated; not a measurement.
{"formula": "ZrRuRhAl", "space_group": "F-43m", "property": "Mössbauer parameters", "of": {"nucleus": "99Ru"}, "method": {"name": "r²SCAN", "program": "dft", "known_error": "In our tests its isomer shifts missed 11 measured ones by 0.06 mm/s on average, of a range of 1.9."}, "notes": ["The parameters are for atoms at rest. Velocities are for the γ ray of 89.4 keV.", "The isomer shift is against Ru metal, from the density at the nucleus by a straight line that is fitted to the measured shifts of 11 sites. Four of those are complex ions, which we calculated in salts of our own choice."], "caution": "The crystal's structure or ground state is in some doubt; see the notes after the results.", "structure": {"cell": {"a": 6.267}, "sites": [["Zr", "4a", 0, 0, 0], ["Ru", "4c", 0.25, 0.25, 0.25], ["Rh", "4d", 0.75, 0.75, 0.75], ["Al", "4b", 0.5, 0.5, 0.5]], "relaxed_in": "r²SCAN", "starting_structure": "a calculated one from the Alexandria database"}, "values": {"sites": {"Ru": {"isomer_shift_mm_per_s": -0.4, "quadrupole_coupling_mm_per_s": 0}}}, "ground_state": {"method": "r²SCAN", "program": "dft", "energy_above_hull_meV_per_atom": 0, "magnetic_order": "none"}, "notes_on_the_results": {"notes": ["By Löwdin's projections, Ru's d orbitals hold 7.54 electrons. These counts move charge from anions to cations, so they compare only between sites with like neighbours, and to about 0.03 electron.", "The remaining notes are on the crystal's structure and ground state.", "The ground state's bands, in r²SCAN, touch or overlap only slightly, and that functional can close a real gap."]}, "run_times": {"this_property": ["r²SCAN single point with electric field gradients, 2 runs (4 atoms): 15 s (19×19×19 k-mesh) and 28 s (25×25×25 k-mesh) on 4 vCPUs (AMD EPYC).", "r²SCAN single point (4 atoms, 15×15×15 k-mesh): 12 s on 4 vCPUs (AMD EPYC).", "Together these used 3.7 vCPU-minutes."]}}